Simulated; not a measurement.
{"formula": "Ti2Ni2Ag", "space_group": "P4/mbm", "property": "Bader charges", "method": {"name": "r²SCAN, with Bader's analysis of the density", "program": "our DFT code", "known_error": "In our tests on over 100 crystals, our DFT code's and VASP's mean charges of an element differed by 0.01 e in the median, and by about 0.3 e at most, in perchlorates, where our DFT code's match a calculation with all the electrons."}, "notes": ["A Bader charge is not an oxidation state: in a salt it's usually smaller, and in an alloy it also counts how the atoms share the space.", "Our own script averages the atoms' charges, and gives any maximum of the density on a bond between two like atoms of a non-metal or metalloid to those atoms.", "Electrons between the atoms, as in an electride, count as an atom's unless the density has a maximum there."], "values": {"mean_charges_e": {"Ti": 1.4, "Ni": -1.12, "Ag": -0.57}, "mean_basin_volumes_Å3": {"Ti": 10.1, "Ni": 15.7, "Ag": 19.0}}, "structure": {"cell": {"a": 6.94, "c": 2.928}, "sites": [["Ti", "4g", 0.1645, 0.6645, 0], ["Ni", "4h", 0.3716, 0.8716, 0.5], ["Ag", "2b", 0, 0, 0.5]], "relaxed_in": "r²SCAN", "starting_structure": "a calculated one from the Alexandria database"}, "ground_state": {"method": "r²SCAN", "program": "our DFT code", "energy_above_hull_meV_per_atom": 40, "magnetic_order": "none"}, "run_times": {"this_property": ["Our DFT code, r²SCAN single point with Bader charges (10 atoms, 600 k-points): 34 s on 4 vCPUs (AMD EPYC)."]}}